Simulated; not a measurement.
{"formula": "Sr3CaO4", "space_group": "Cmmm", "property": "point defect", "of": {"defect": "Sr vacancy", "site": ["Sr", "2a", 0, 0, 0]}, "method": {"name": "r²SCAN supercell at one k-point, searched from several starting structures in PBEsol, corrected for its size, and set against HSE06's band edges", "program": "VASP 6.6.1, with our DFT code for the band edges and the permittivity, and pydefect 0.10.1 for the correction", "known_error": "This sort of defect wasn't checked systematically, but donors' levels deeper than 0.1 eV were 0.4 eV from measured ones on average, and anion vacancies' 0.6 eV, and localised holes were up to 0.8 eV too deep; formation energies were 0.5 eV off for Schottky and Frenkel pairs, nearly all in halides, and a like calculation of neutral oxygen vacancies was 0.8 eV off."}, "notes": ["At a charge of 0 or above, the vacancy's holes can bond the anions around it in many ways. So further starting structures brought those anions together, or moved one towards the empty site. The most promising new structures, if any, were also relaxed in r²SCAN, and count where it finds them clearly lower. A still lower one isn't ruled out.", "The remaining notes are on the crystal's structure and ground state.", "The gap in r²SCAN is typically 20 to 30% too narrow, by our tests."], "caution": "Some of these results are doubtful; see the notes after them.", "values": {"host_band_gap_eV": 4.81, "stable_charges": [0, -1, -2], "further_charges_may_be_stable": true, "transition_levels": [{"charges": "0/-1", "above_valence_band_eV": null, "below_conduction_band_eV": null}, {"charges": "-1/-2", "above_valence_band_eV": 1.16, "below_conduction_band_eV": 3.66}], "formation_energy_with_fermi_level_at_valence_band_top_eV": {"0": null, "-1": 3.58, "-2": 4.74}, "formation_energy_with_fermi_level_in_mid_gap_eV": -0.07, "growth_for_these_energies": {"favours_the_defect": "most", "chemical_potentials_from_elements_at_0_K_eV": {"Sr": -4.85}, "in_equilibrium_with": ["the phases into which the crystal would decompose, in its place", "O₂ gas at 1000 K and 1 bar", "solid SrO from the Materials Project"]}, "opposite_growth": {"chemical_potentials_from_elements_at_0_K_eV": {"Sr": 0.0}, "in_equilibrium_with": ["the phases into which the crystal would decompose, in its place", "elemental Sr"], "adds_to_formation_energy_eV": 4.85}, "unpaired_electrons": {"-1": 1, "-2": 0}, "capture_of_a_carrier": {"charge_before": -1, "captures": "electron", "zero_phonon_line_eV": 3.66, "relaxation_energy_eV": 0.81, "mean_phonon_energy_meV": 42, "huang_rhys_factor": 19.4, "classical_barrier_to_nonradiative_capture_eV": 2.5, "emission_peak_if_radiative_eV": 2.85, "emission_width_at_300_K_eV": 0.53}}, "structure": {"cell": {"a": 7.181, "b": 10.146, "c": 3.587}, "sites": [["Sr", "2a", 0, 0, 0], ["Sr", "4f", 0.25, 0.25, 0.5], ["Ca", "2b", 0.5, 0, 0], ["O", "4h", 0.2589, 0, 0.5], ["O", "4i", 0, 0.2551, 0]], "relaxed_in": "r²SCAN", "starting_structure": "a calculated one from the Alexandria database"}, "ground_state": {"method": "r²SCAN", "program": "our DFT code", "energy_above_hull_meV_per_atom": 27, "magnetic_order": "none"}, "notes_on_the_results": {"notes": ["Charges from +2 to −2 were calculated, in a supercell of 48 atoms whose images lie 9.5 Å apart. There, at one mean-value k-point, away from Γ, VASP relaxed 14 defect structures with PBEsol, and then, with r²SCAN, the best at each charge that the defect held. A relaxation stops, often at its first step in the second functional, once it is predicted to gain under 4 meV more in the first or 8 meV in the second, and that gain is counted. One that runs out of steps may have up to 50 meV left. The size correction (after Kumagai and Oba) uses a static permittivity of 17.9 to 18.6 by axis. Of two sites it is on the one that is lowest at a charge of −2, by 0.98 eV in PBEsol. Its other charges were started only there, and on another site its levels may differ.", "Aligned by the mean electrostatic potential, HSE06's valence-band top lies 0.75 eV below r²SCAN's, and its conduction-band bottom 0.32 eV above r²SCAN's, whose gap is 3.74 eV with the supercell's settings. Unless it is said below, a deep level stays put while those edges move, so its depth changes by that edge's shift.", "The level (0/−1) isn't given: a further hole may well be held like the one before it, but this method can't show how deeply. At the level (−1/−2) the hole is localised on a single O (one with 1 Ca and 4 Sr neighbours), though it is at the point of spreading. Its energy is taken from the orbital that it empties, in the distorted cell with that orbital filled, since r²SCAN would spread it out, and moves with the valence-band top from r²SCAN to HSE06. It isn't known whether the defect can turn positive.", "At a charge of −2, its 6 nearest O (at first 2.58 Å away) move about 0.2 Å outwards. At a charge of −1 the defect has the localised hole. 71% of its orbital is on one O, with 10% on another O, 4.5 Å away. The first O's bond to Ca, of 2.29 Å, lengthens by 0.05 Å, and its 4 bonds to Sr, of 2.50 Å, lengthen by 0.09 Å.", "At a charge of 0 it or the atoms near it can rearrange, but the best such structure that was found misses being stable by 0.69 eV where it comes nearest: one O atom nearby moves 1.1 Å towards the site, and then has 1 O at 1.54 Å, while one other O atom moves 1.0 Å towards the site.", "These energies put the crystal 27 meV per atom above its competing phases of other formulas, which is within the functional's error, so it is taken as level with them, which narrows the chemical potentials' range or fixes them.", "At a charge of −1 the defect can capture an electron from the conduction-band bottom, which frees 3.66 eV. The atoms then move, by 1.9 amu^½ Å in mass-weighted distance, and give 0.81 eV to phonons, so the emission peaks at 2.85 eV. Of that relaxation, 0.47 eV is the correction for the cell's size, mostly for the ions' polarisation beyond it. The motion and its forces are only those within the cell. By the forces that set off that motion, the phonons' mean energy is 42 meV, and so the Huang–Rhys factor is 19. That makes the band 0.43 eV wide at half its height in the cold, and 0.53 eV at 300 K. The two states' parabolas cross 2.5 eV up, which is the classical barrier to capture without light. Any error in HSE06's gap passes into these energies. Stiff modes rule the phonons' mean energy, so the Huang–Rhys factor is a lower bound. In our tests in GaN, this method's emission peaks were 0.15 to 0.9 eV too low.", "These further numbers aren't settled. A state at a charge of +1 isn't counted, since this method can't put a further, loosely held hole on the same footing as the trapped first one. If it is counted, then by r²SCAN's own states, at +1, 0, −1 and −2, without the trapped one, the metastable (0/−1) lies 0.29 eV above the valence-band top, and (+1/−2) lies 0.40 eV above the valence-band top. A carrier in a wide orbital is counted from its band edge there, and moves with it from r²SCAN to HSE06. The energy of so spread a hole depends on the cell. At its one k-point, the perfect crystal's highest filled level lies 0.10 eV below the valence-band top.", "With the Fermi level at the valence-band top, Ca on Sr's site and a distant vacancy of Ca together cost 0.8 eV less, so there this vacancy may turn into such a pair. By this method a hole also traps itself in the perfect crystal, by 0.36 eV, so no more than the rest of its depth binds it to the defect.", "These numbers aren't settled, and are only for information. With the Fermi level at the valence-band top, the formation energy came out at 3.54 eV or less at a charge of 0. A bound isn't a run's energy, but that of the next charge with a weakly bound carrier added.", "O₂ is taken as no richer than at 1000 K and 1 bar, and all else is at 0 K. With the Fermi level less than 2.44 eV below the conduction-band bottom its energy is below zero, so it would form until it had pushed the Fermi level back.", "Only the nearest neighbours are listed, so longer bonds may be left out. HSE06 often makes so wide a gap too narrow, by a few tenths of an eV or, in the widest, by over 2 eV, so levels may lie further from one edge or both than is given, and one just inside the true gap may be missed. The edges' error also passes into the formation energies of charged states, and of those with a shallow or localised carrier."]}, "run_times": {"this_property": ["Our DFT code, r²SCAN single point (8 atoms, 80 k-points): 5 s on 4 vCPUs (AMD EPYC).", "Our DFT code, HSE06 single point with band energies, 2 runs (8 atoms, 54 k-points, bands at 1 k-point): 17 to 18 s each on 16 vCPUs (AMD EPYC).", "Our DFT code, r²SCAN single point with band energies (8 atoms, 128 k-points, bands at 4 k-points): 6 s on 4 vCPUs (AMD EPYC).", "Our DFT code, r²SCAN DFPT Γ-point phonons, permittivity and Born charges with their ground state (8 atoms, 80 k-points, further k-points of its own for the field's response): 9 s on 16 vCPUs (AMD EPYC).", "pydefect, finite-size charge corrections, 19 runs: 1 to 5 s each on 4 vCPUs, summing to 51 s.", "Its runs, timed or not, include those on the perfect crystal, and any on an element, but not those behind its hull of competing phases."]}}